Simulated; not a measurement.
{"formula": "La4SiSbS2", "space_group": "P2/m", "property": "optical response and colour of a metal", "method": {"name": "r²SCAN+rVV10", "program": "dft", "known_error": "In our tests on 21 metals, its reflectance near 633 nm missed the measured one by 4 percentage points in the median, but by 19 to 28 in copper, TiN and AuAl₂, and in an earlier test by 38 in VN."}, "notes": ["The spectrum is that of independent particles, without local fields or spin–orbit coupling. The free electrons' damping isn't calculated, but taken as 0.1 eV. The transitions between bands are smeared by 0.1 eV, and their lifetimes, which would smooth peaks and dips, are left out.", "A reflectance is a flat surface's at normal incidence, and the colour is that of its mirror reflection in daylight. They and ε are means over polarisations. The film is free-standing and has that mean ε, and the sunlight is AM1.5G. The sphere is far smaller than the wavelength, and a value for a range is a mean over photon energy. The dip is the lowest clear local minimum from 390 to 750 nm, and its place is only rough.", "r²SCAN+rVV10 misplaces the f levels of La, so the transitions from or to them are unreliable.", "The lowest plasmon is taken as the first energy at which ε₁ rises through zero with an ε₂ under 2, or under 5 if that zero is sharp. The strongest peak of energy loss can lie far higher. Over 8 eV ε₁ often grazes zero, so the plasmon can be many eV wide, and another zero could have counted. Its energy hasn't been tested against measurement."], "structure": {"cell": {"a": 7.594, "b": 4.361, "c": 7.453, "beta": 109.69}, "sites": [["La", "2m", 0.2362, 0, 0.7403], ["La", "2n", 0.2426, 0.5, 0.2541], ["Si", "1a", 0, 0, 0], ["Sb", "1e", 0.5, 0.5, 0], ["S", "1f", 0, 0.5, 0.5], ["S", "1g", 0.5, 0, 0.5]], "relaxed_in": "r²SCAN+rVV10", "starting_structure": "a guess, made by putting other elements into a known structure and scaling its cell"}, "values": {"unscreened_plasma_energy_of_free_electrons_eV": 3.15, "least_unscreened_plasma_energy_over_polarisations_eV": 3.06, "polarisation_of_plasmon_and_onset": "none, as they are those of the mean ε", "lowest_plasmon_eV": 11.49, "interband_onset_eV": null, "reflectance_percent": {"450 nm": 33, "550 nm": 30, "633 nm": 29, "650 nm": 29}, "permittivity_at_633_nm": {"ε1": 5.5, "ε2": 6.4}, "dip_in_reflectance": {"wavelength_nm": 630, "reflectance_percent": 29}, "interband_ε2": {"0.5 eV": 2.0, "0.75 eV": 2.5, "1 eV": 5.7, "1.25 eV": 8.3, "1.5 eV": 9.1, "2 eV": 6.3, "3 eV": 7.7, "5 eV": 6.8}, "colour_CIELAB": {"L*": 61, "a*": 0, "b*": -4, "C*": 4}, "sunlight_absorbed_by_an_opaque_piece_percent": 65, "daylight_through_a_10_nm_film_percent": 50, "width_of_hyperbolic_range_eV": 0.0, "absorption_of_a_small_sphere_in_water_um2_per_um3": {"400 to 700 nm": 14, "700 to 1350 nm": 8.0}, "mean_interband_ε2_from_800_to_2500_nm": 5.7}, "ground_state": {"method": "r²SCAN+rVV10", "program": "dft", "energy_above_hull_meV_per_atom": 59, "magnetic_order": "none"}, "notes_on_the_results": {"notes": ["The free electrons' plasma energy is 3.15 eV (3.2 along b, 3.2 nearly perpendicular to the ab plane and 3.1 at 4° from a). The mean ε₁ first rises through zero at 0.81 eV, but with an ε₂ of 5.0 that is too damped to count as a plasmon. The lowest zero that is sharp, or has little loss, is the plasmon at 11.49 eV.", "Up to 8 eV, the mean ε₂ of the transitions between bands has local peaks of 9.4 at 1.4 eV, 8.4 at 2.7 eV and 7.9 at 4.2 eV. It is already over 1 at 0.3 eV, the lowest energy that is looked at, so no onset is given. A clear window, in which it stays under 1 just above the plasmon, is looked for only where the plasmon lies under 5 eV.", "At 633 nm, depending on the polarisation, the reflectance runs from 28 to 31%, a contrast of 3 points.", "Between 0.5 and 5 eV, a small sphere of it in water absorbs with its most prominent peak at 0.77 eV, where its cross-section for each volume is 16 μm² per μm³ and ε is −3.7 + 3.2i for the polarisation that absorbs most. By 5 eV that cross-section has risen further, to 42. The sphere's plasmon needs ε₁ near −3.5 and a small ε₂.", "From 6.50 eV to 7.13 eV, ε₁ is negative for one polarisation and positive for another, and that is the widest of several such stretches. But to count as hyperbolic it has to be larger in size than ε₂ in both, and no such range is 0.05 eV wide. Within that stretch it comes nearest at 6.78 eV, where ε is −0.82 + 7.1i along b and 0.76 + 6.7i perpendicular to the ab plane."]}, "run_times": {"this_property": ["r²SCAN+rVV10 single point with independent-particle optics (8 atoms, 250 k-points, 151 bands, k·p interpolation between the k-points): 45 s on 16 vCPUs (AMD EPYC)."]}}